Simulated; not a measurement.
{"formula": "La2YIn3Te6", "space_group": "C2/m", "property": "band gap under pressure", "method": {"name": "r²SCAN+rVV10, from cells of slightly less and more volume with the shape and atoms relaxed, at 0 K", "program": "dft", "known_error": "In our tests of r²SCAN on nine mostly stiff crystals without moments, the gap's dE/d ln V was on average 1.0 eV from the measured one and its dE/dP 7 meV per GPa, though a soft crystal's error per GPa can be many times that."}, "notes": ["The slopes leave out spin–orbit coupling, which can change them."], "caution": "The crystal's structure or ground state is in some doubt; see the notes after the results.", "values": {"gap_slope_with_pressure_meV_per_GPa": -210, "gap_slope_with_log_volume_eV": 6.57, "least_direct_gap_slope_with_log_volume_eV": 3.71, "hydrostatic_bulk_modulus_GPa": 31.3}, "structure": {"cell": {"a": 7.831, "b": 13.547, "c": 8.423, "beta": 108.02}, "sites": [["La", "4g", 0, 0.3336, 0], ["Y", "2a", 0, 0, 0], ["In", "2d", 0, 0.5, 0.5], ["In", "4h", 0, 0.1684, 0.5], ["Te", "4i", 0.2449, 0, 0.7694], ["Te", "8j", 0.2364, 0.1609, 0.2265]], "relaxed_in": "r²SCAN+rVV10", "starting_structure": "a calculated one from the Alexandria database"}, "ground_state": {"method": "r²SCAN+rVV10", "program": "dft", "energy_above_hull_meV_per_atom": 84, "band_gap_eV": 0.34, "band_gap_with_spin_orbit_eV": 0.29, "magnetic_order": "none"}, "notes_on_the_results": {"notes": ["With 1% less and more volume (steps of 0.01 in ln V), and the shape and atoms relaxed, the pressure changes by +0.32 and −0.31 GPa, which is a bulk modulus of 31.3 GPa. Each 1% of volume changes a by 0.35%, b by 0.36% and c by 0.30%, and the angles too.", "The r²SCAN+rVV10 gap changes by −66 meV when squeezed and by +65 meV when stretched, so dE/d ln V is 6.57 eV and dE/dP is −210.1 meV per GPa.", "The least direct gap changes by −38 meV when squeezed and by +37 meV when stretched, so its dE/d ln V is 3.71 eV and its dE/dP is −118.6 meV per GPa.", "The remaining notes are on the crystal's structure and ground state.", "In r²SCAN+rVV10, a gap as narrow as this crystal's is often half the real one, or less."]}, "run_times": {"this_property": ["r²SCAN+rVV10 relaxation in a fixed cell, 7 runs (12 atoms, 100 k-points): from 12 s (1 step) to 29 s (4 steps) on 16 vCPUs (AMD EPYC), summing to 2.4 min.", "r²SCAN+rVV10 single point with band energies, 3 runs (12 atoms, 63 k-points, bands at 51 k-points): 12 to 14 s each on 16 vCPUs (AMD EPYC), summing to 38 s.", "Together these used 49 vCPU-minutes."]}}